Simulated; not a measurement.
{"defect": "interstitial H", "place": "0.3 Å into the Si₀.₇₅Ge₀.₂₅ from interface 1, strained Si₀.₇₅Ge₀.₂₅(110) under SiO₂", "stack": "SiO₂ on strained Si₀.₇₅Ge₀.₂₅(110)", "series": ["interstitial H in a stack of SiO₂ on strained Si₀.₇₅Ge₀.₂₅(110), by its depth at interface 1, strained Si₀.₇₅Ge₀.₂₅(110) under SiO₂"], "model": "The clean cell has 231 atoms and is 10.9 × 11.5 Å in the plane. It repeats 19 Å of Si₀.₇₅Ge₀.₂₅ and 12 Å of amorphous SiO₂, with no vacuum. In the plane the Si₀.₇₅Ge₀.₂₅ has r²SCAN's lattice constant of Si (a = 5.444 Å). The alloy has its share of Ge in each plane, at random, but its atoms that bond to the film's anions are all Si, and so are those that bear H. Its band edges are those of a 16-atom cell, which in r²SCAN lay within 0.06 eV (about 10% of the gap) of the mean of six random 64-atom ones. The film is one small, fully bonded network of about 2.3 g/cm³, which stands in for the glass. The channel's atoms with one, two and three bonds to O number 10, 1 and 0 at interface 1, and 10, 0 and 0 at interface 2. The cell has the bonds of a model of SiO₂ on Si(110). That is one of 48 networks that were annealed by switching bonds under a model of springs, with six H atoms on chosen sorts of site. The learned potential PET-MAD relaxed the lowest, and r²SCAN chose among eight for a low energy, a clean gap, a small field in the channel and a usual density. The cell was aged until 47 anneals and pushes with PET-MAD proposed nothing that r²SCAN put 0.01 eV lower. r²SCAN then relaxed its atoms and its period. A real interface has many local structures, and this is only one.", "method": "Plane-wave PAW DFT in our DFT code, with waves that fade out about a cutoff of 510 eV and end at 561, the one k-point (¼, ¼, ¼) and 0.01 eV of Gaussian smearing. The meta-GGA r²SCAN and the screened hybrid HSE06 each relaxed all the atoms, at a fixed lattice. The learned potential PET-MAD, which knows no charge, relaxed 78 starts near this site and proposed 25 forms. Rough neutral single points, and then the relaxed states' orbitals, suggested which charges could be stable with the Fermi level between about -1.6 and 2.5 eV on HSE06's scale below. No charge past ±4 was tried, nor past ±2 in a cell that differs from the clean one only by an O atom or an added H. r²SCAN relaxed the likeliest forms, and some that were built by rule, with the charge +1, 0 or −1. In each charge that it held, it also relaxed any new form among the lowest two that another learned potential found from those forms and 32 or more distortions. That search had two rounds, whose starts and forms are counted together, repeats included. The second had more and other distortions, and handed up to twice as many forms to r²SCAN. HSE06 relaxed the lowest of them and further starts, with the charge +1, 0 or −1. Each charge's lowest state was then solved again, in every functional, with a free spin and a search for lower electronic states. A charge counts only if it stays at the defect. Its periodic images are removed by this study's own solution of Komsa and Pasquarello's model, with a Gaussian charge and a fitted dipole between layers of calculated permittivity, lined up at the far atoms. As a check, HSE06 relaxed each state again in a cell of twice the area, without that search. A layer's band edges are calculated apart, in the same functional on a k-mesh, and lined up by the potential at its inner atoms. They are the bulk material's, and lack a thin layer's confinement, though a monolayer's are those of the lone sheet. A crystal's have r²SCAN's shift from spin–orbit coupling, which nothing else has, and a glass's lie in the tails of its bands. No energy has vibrations or temperature.", "known_errors": "Against 10 measured levels of dangling bonds at Si and SiC under SiO₂, HSE06 was 0.58 eV off on average (28% of the gap). That failed our check, as it did no better between like cases than predicting no change. On Si its +1/0 levels were on average 0.31 eV too low (28%), and its 0/−1 levels 0.13 eV too high (12%). On SiC those of a C adatom over a second-layer C, which may not be the measured centre, were 2.01 eV too high (62%). Against 46 measured levels of main-group defects in bulk crystals, placed in the middle of such stacks' channels, HSE06 gave a value for 43, and was 0.13 eV off on average (7% of the gap). That missed our marks, but beat predicting no change between like cases. Against 24 measured levels of transition metals placed likewise, HSE06 was 0.18 eV off on average (13% of the gap). That passed our check. Against 9 measured levels in insulators, which are less surely assigned, HSE06 gave a value for 7, and was 0.54 eV off on average (8% of the insulator's calculated gap), mostly too low. That missed our marks, but beat predicting no change between like cases. Against 36 measured valence offsets at insulators, HSE06 was 0.73 eV off on average (36% of their size), mostly too low. That missed our marks, but beat predicting no change between like cases. HSE06's isotropic hyperfine couplings were a median of 22% from 9 measured ones. That missed our marks, but beat predicting no change between like cases. A 4×4 k-mesh moved r²SCAN's formation energies of seven defects by up to 0.03 eV (about 1%) in a stack on Si that is 12 Å wide, and a Si vacancy's by 0.18 eV (about 5%) in one of 11 Å. The search for forms had one round unless the method says two, and it can miss a lower one, above all in a glass. After one round, a harder search put some charge over 0.1 eV lower in r²SCAN in 18 of 70 random defects, by 0.55 eV on average (19% of those formation energies) and up to 1.3. After two, a third round did so in 8 of 50 others, by 0.47 eV on average (23% of those formation energies) and up to 1.0. A state with fewer than two unpaired electrons had our DFT code's light search for lower electronic states, and its standard one lowered none of 180 such states. In 139 defects, VASP's r²SCAN levels on the same structures differed by 0.02 eV on average (0.8% of the first layer's HSE06 gap).", "notes": ["In HSE06's charge 0 the defect's rebonding has left Si111 short of a bond, about 4 Å away and 1.0 Å into the Si₀.₇₅Ge₀.₂₅ from interface 1, strained Si₀.₇₅Ge₀.₂₅(110) under SiO₂. In charge 0 an unpaired electron is centred there. A carrier on such an atom counts as staying at the defect, but the place given and the model of the images don't follow it there. "], "conventions": "Edges, levels and orbitals count from each functional's own valence edge of Si₀.₇₅Ge₀.₂₅, where that layer comes nearest to the defect. A formation energy has the Fermi level there, and exchanges atoms with H₂ molecules. Atoms keep their numbers in the clean stack. The near atoms' places count from the defect's centre, with z across the layers. Each is at its periodic image nearest that, so a bond may cross the cell's edge. An IAO charge is an atom's charge in our DFT code's intrinsic atomic orbitals. A distortion includes any shift of whole layers against each other, which so small a cell can exaggerate.", "band_edges_eV": {"HSE06": {"Si₀.₇₅Ge₀.₂₅": {"valence": 0.0, "conduction": 0.9}, "amorphous SiO₂": {"valence": -3.81, "conduction": 3.66}}, "HISS": {"Si₀.₇₅Ge₀.₂₅": {"valence": 0.0, "conduction": 1.16}, "amorphous SiO₂": {"valence": -4.31, "conduction": 4.23}}, "TASK": {"Si₀.₇₅Ge₀.₂₅": {"valence": 0.0, "conduction": 0.82}, "amorphous SiO₂": {"valence": -3.56, "conduction": 4.94}}, "r²SCAN": {"Si₀.₇₅Ge₀.₂₅": {"valence": 0.0, "conduction": 0.55}, "amorphous SiO₂": {"valence": -3.2, "conduction": 3.16}}, "G₀W₀ from HSE06, in the bulk crystal, on HSE06's scale, with no like correction to the defect's levels": {"known_error": "G₀W₀'s edges aren't shown to be better than the hybrids'. It has no vertex terms or vibrations, its gap of Si is 1.41 eV, or 26% over the 1.12 measured at room temperature, and a start from r²SCAN made seven crystals' gaps 6 to 15% narrower.", "Si₀.₇₅Ge₀.₂₅": {"valence": -0.55, "conduction": 0.61}}}, "lowest held charges as the Fermi level rises through the gap of Si₀.₇₅Ge₀.₂₅": {"HSE06": ["+1", "−1"], "HISS": ["+1", "−1"], "TASK": ["+1", "−1"], "r²SCAN": ["+1", "−1"]}, "charge_transition_levels": [{"charges": "+1/0", "eV": {"HSE06": 0.82, "HISS": 1.08, "TASK": 0.6, "r²SCAN": 0.52}, "against Si₀.₇₅Ge₀.₂₅": {"in the gap": ["HSE06", "HISS", "TASK", "r²SCAN"]}, "in_HSE06": {"both_charges_can_be_the_lowest": false, "mass_weighted_distortion_angstrom_root_u": 5.7, "note": "The two charges differ in their bonds, so the distortion and any relaxation energy include that rebonding, which may have a barrier.", "from the edges of Si₀.₇₅Ge₀.₂₅, eV": {"over_valence": 0.82, "under_conduction": 0.07}, "from the edges of amorphous SiO₂, eV": {"over_valence": 4.63, "under_conduction": 2.84}, "eV in a cell of twice the area": 0.83}}, {"charges": "+1/−1", "eV": {"HSE06": 0.52, "HISS": 0.77, "TASK": 0.32, "r²SCAN": 0.28}, "against Si₀.₇₅Ge₀.₂₅": {"in the gap": ["HSE06", "HISS", "TASK", "r²SCAN"]}, "in_HSE06": {"both_charges_can_be_the_lowest": true, "mass_weighted_distortion_angstrom_root_u": 6.0, "note": "The two charges differ in their bonds, so the distortion and any relaxation energy include that rebonding, which may have a barrier.", "from the edges of Si₀.₇₅Ge₀.₂₅, eV": {"over_valence": 0.52, "under_conduction": 0.37}, "from the edges of amorphous SiO₂, eV": {"over_valence": 4.33, "under_conduction": 3.14}, "eV in a cell of twice the area": 0.54}}, {"charges": "0/−1", "eV": {"HSE06": 0.23, "HISS": 0.47, "TASK": 0.05, "r²SCAN": 0.04}, "against Si₀.₇₅Ge₀.₂₅": {"in the gap": ["HSE06", "HISS", "TASK", "r²SCAN"]}, "in_HSE06": {"both_charges_can_be_the_lowest": false, "mass_weighted_distortion_angstrom_root_u": 2.7, "note": "The two charges differ in their bonds, so the distortion and any relaxation energy include that rebonding, which may have a barrier.", "from the edges of Si₀.₇₅Ge₀.₂₅, eV": {"over_valence": 0.23, "under_conduction": 0.67}, "from the edges of amorphous SiO₂, eV": {"over_valence": 4.04, "under_conduction": 3.44}, "at the fixed atoms of charge 0": {"vertical_level_eV": 0.72, "relaxation_energy_eV": 0.49}, "at the fixed atoms of charge −1": {"vertical_level_eV": -0.06, "relaxation_energy_eV": 0.29}, "eV in a cell of twice the area": 0.25}}], "U = E(q+1) + E(q−1) − 2E(q), in eV, by q": {"0": {"HSE06": -0.6, "HISS": -0.61, "TASK": -0.55, "r²SCAN": -0.48}}, "charge_states": [{"charge": "+1", "formation_energy_eV": {"HSE06": 0.71, "HISS": 0.51, "r²SCAN": 0.9}, "in_HSE06": {"net_spin_moment_mu_B": 0, "atoms": [{"atom": "H232", "bonds_angstrom": {"Si115": 1.619, "Si116": 1.623}, "bond_angles_degrees": [160.1], "iao_charge": -0.17}, {"atom": "Si115", "bonds_angstrom": {"H232": 1.619, "O227": 1.619, "Si111": 2.308, "Si104": 2.35}, "bond_angles_degrees": [100.0, 101.3, 107.8, 108.1, 115.5, 121.9], "iao_charge": 0.75, "iao_charge_in_the_clean_stack": 0.5}, {"atom": "Si116", "bonds_angstrom": {"O176": 1.621, "H232": 1.623, "Si114": 2.309, "Si108": 2.391}, "bond_angles_degrees": [98.4, 99.8, 107.1, 108.5, 114.6, 124.1], "iao_charge": 0.77, "iao_charge_in_the_clean_stack": 0.51}], "new_bonds_angstrom": {"Si115–H232": 1.62, "Si116–H232": 1.62}, "broken_bonds_angstrom": {"Si115–Si116": 3.19}, "largest_move_of_a_host_atom_angstrom": {"within 5 Å": 0.42, "beyond": 0.1}, "included_correction_for_periodic_images_eV": 0.05, "near_atoms_angstrom": {"H232": [1.87, 0.32, -0.32], "Si115": [1.2, 1.78, -0.5], "O227": [0.44, 1.97, 0.92], "O226": [0.52, -2.54, 0.76], "O228": [-1.5, 0.76, 2.14], "Ge105": [-1.33, -0.55, -2.43], "Si104": [0.01, 1.44, -2.5], "Si122": [-2.32, -0.57, 1.73], "Si113": [-2.85, -0.54, -0.54], "Si154": [-0.92, 2.22, 1.8], "Si114": [1.4, -2.64, -0.61], "Si116": [2.92, -0.9, -0.48], "O189": [-1.57, -1.94, 2.19], "Si103": [0.12, -2.47, -2.55], "Si157": [-0.68, -3.17, 1.64], "O197": [-1.86, 3.13, 0.86], "O176": [3.57, -0.9, 1.01], "Si111": [2.9, 3.33, -0.62], "Si108": [4.17, -0.51, -2.48]}}, "change of HSE06's formation energy in a cell of twice the area, eV": -0.02, "higher_forms_without_the_electronic_search": {"HSE06": [{"eV_higher": 0.08, "net_spin_moment_mu_B": 0, "new_bonds_angstrom": {"O176–H232": 0.99}}], "r²SCAN": [{"eV_higher": 0.08, "net_spin_moment_mu_B": 0, "new_bonds_angstrom": {"Si108–H232": 1.66, "Si116–H232": 1.63}, "broken_bonds_angstrom": {"Si108–Si116": 3.26}}, {"eV_higher": 0.15, "net_spin_moment_mu_B": 0, "new_bonds_angstrom": {"Si114–H232": 1.59, "Si116–H232": 1.57}, "broken_bonds_angstrom": {"Si114–Si116": 3.01}}, {"eV_higher": 0.19, "net_spin_moment_mu_B": 0, "new_bonds_angstrom": {"O176–H232": 1.0}}, {"eV_higher": 0.34, "net_spin_moment_mu_B": 0, "new_bonds_angstrom": {"Ge106–H232": 1.72, "Si108–H232": 1.57}, "broken_bonds_angstrom": {"Ge106–Si108": 3.2}}, {"eV_higher": 0.81, "net_spin_moment_mu_B": 0, "new_bonds_angstrom": {"Si115–H232": 1.49}, "broken_bonds_angstrom": {"Si111–Si115": 3.47}}]}}, {"charge": "0", "formation_energy_eV": {"HSE06": 1.53, "HISS": 1.59, "r²SCAN": 1.42}, "in_HSE06": {"net_spin_moment_mu_B": 1, "atoms": [{"atom": "H232", "bonds_angstrom": {"Si115": 1.516}, "iao_charge": -0.16}, {"atom": "Si111", "bonds_angstrom": {"O170": 1.633, "Si110": 2.355, "Si102": 2.359}, "bond_angles_degrees": [107.6, 110.4, 111.8], "iao_charge": 0.59, "iao_charge_in_the_clean_stack": 0.55}, {"atom": "Si115", "bonds_angstrom": {"H232": 1.516, "O227": 1.683, "Si104": 2.396, "Si116": 2.42}, "bond_angles_degrees": [90.1, 90.4, 97.0, 108.3, 122.5, 128.5], "iao_charge": 0.52, "iao_charge_in_the_clean_stack": 0.5}], "new_bonds_angstrom": {"Si115–H232": 1.52}, "broken_bonds_angstrom": {"Si111–Si115": 2.78}, "largest_move_of_a_host_atom_angstrom": {"within 5 Å": 0.56, "beyond": 0.78}, "hirshfeld_spins": {"Si111": 0.32, "Si115": 0.12, "Si116": 0.06, "Si110": 0.06}, "hyperfine_couplings_MHz": [{"atom": "Si111", "isotope": "Si-29", "isotropic": -277.2, "principal_values": [-368.4, -232.8, -230.5]}, {"atom": "H232", "isotope": "H-1", "isotropic": 86.3, "principal_values": [84.5, 85.7, 88.6]}, {"atom": "Si104", "isotope": "Si-29", "isotropic": -59.9, "principal_values": [-74.0, -53.6, -52.0]}, {"atom": "Si115", "isotope": "Si-29", "isotropic": 59.4, "principal_values": [48.2, 64.6, 65.5]}], "localised_orbitals": [{"eV": 0.64, "spin": "down", "filling": 0.0, "share_on_the_near_atoms": 0.37, "largest_shares": {"Si111": 0.27, "Si115": 0.1, "Si116": 0.06, "Si104": 0.06}}], "included_correction_for_periodic_images_eV": 0.0, "near_atoms_angstrom": {"H232": [0.0, 0.0, 0.0], "Si115": [1.03, 1.08, -0.27], "O227": [0.64, 2.06, 1.04], "O228": [-1.41, 0.79, 2.13], "O226": [0.61, -2.62, 0.77], "Si104": [0.1, 1.43, -2.46], "Si122": [-2.23, -0.54, 1.69], "Ge105": [-1.32, -0.52, -2.48], "Si116": [2.76, -0.6, -0.44], "Si113": [-2.83, -0.52, -0.57], "Si154": [-0.79, 2.24, 1.8], "Si114": [1.48, -2.56, -0.62], "O189": [-1.49, -1.91, 2.15], "Si103": [0.13, -2.46, -2.53], "Si157": [-0.64, -3.17, 1.61], "O197": [-1.75, 3.12, 0.82], "O176": [3.54, -0.86, 1.0], "Si111": [2.78, 3.21, -0.65], "O170": [3.69, 3.06, 0.7], "Si110": [1.49, 5.17, -0.62], "Si102": [4.15, 3.28, -2.56]}}, "change of HSE06's formation energy in a cell of twice the area, eV": -0.01, "higher_forms_without_the_electronic_search": {"HSE06": [{"eV_higher": 0.18, "net_spin_moment_mu_B": 1, "new_bonds_angstrom": {"Si116–H232": 1.52}}], "r²SCAN": [{"eV_higher": 0.07, "net_spin_moment_mu_B": 1, "new_bonds_angstrom": {"Si115–H232": 1.51}, "broken_bonds_angstrom": {"Si115–Si116": 2.82}}, {"eV_higher": 0.12, "net_spin_moment_mu_B": 1, "new_bonds_angstrom": {"Si116–H232": 1.57}, "broken_bonds_angstrom": {"Si108–Si116": 3.39}}, {"eV_higher": 0.17, "net_spin_moment_mu_B": 1, "new_bonds_angstrom": {"Si116–H232": 1.52}}, {"eV_higher": 0.25, "net_spin_moment_mu_B": 1, "new_bonds_angstrom": {"Si108–H232": 1.58}}, {"eV_higher": 0.34, "net_spin_moment_mu_B": 1, "new_bonds_angstrom": {"O176–H232": 0.97}, "broken_bonds_angstrom": {"Si116–O176": 2.54}}]}}, {"charge": "−1", "formation_energy_eV": {"HSE06": 1.76, "HISS": 2.06, "r²SCAN": 1.46}, "in_HSE06": {"net_spin_moment_mu_B": 0, "atoms": [{"atom": "H232", "bonds_angstrom": {"Si115": 1.547}, "iao_charge": -0.21}], "new_bonds_angstrom": {"Si115–H232": 1.55}, "largest_move_of_a_host_atom_angstrom": {"within 5 Å": 0.46, "beyond": 0.84}, "included_correction_for_periodic_images_eV": 0.03, "near_atoms_angstrom": {"H232": [-0.02, 0.3, -0.02], "Si115": [1.15, 1.29, -0.23], "O227": [0.68, 2.12, 1.2], "O228": [-1.43, 0.77, 2.17], "Si116": [2.68, -0.56, -0.46], "O226": [0.6, -2.65, 0.75], "Si104": [0.2, 1.38, -2.45], "Ge105": [-1.27, -0.53, -2.48], "Si122": [-2.23, -0.55, 1.68], "Si113": [-2.8, -0.53, -0.58], "Si154": [-0.8, 2.23, 1.84], "Si114": [1.49, -2.56, -0.63], "O189": [-1.49, -1.93, 2.14], "Si103": [0.13, -2.48, -2.54], "Si157": [-0.65, -3.19, 1.59], "O197": [-1.74, 3.08, 0.82], "O176": [3.51, -0.85, 0.98]}}, "change of HSE06's formation energy in a cell of twice the area, eV": 0.01, "higher_forms_without_the_electronic_search": {"r²SCAN": [{"eV_higher": 0.15, "net_spin_moment_mu_B": 0, "new_bonds_angstrom": {"Si116–H232": 1.53}}, {"eV_higher": 0.29, "net_spin_moment_mu_B": 0, "new_bonds_angstrom": {"Si108–H232": 1.65}}, {"eV_higher": 0.33, "net_spin_moment_mu_B": 0, "new_bonds_angstrom": {"Si116–H232": 1.78}}, {"eV_higher": 0.37, "net_spin_moment_mu_B": 0, "new_bonds_angstrom": {"Si108–H232": 1.59}}, {"eV_higher": 0.63, "net_spin_moment_mu_B": 0, "new_bonds_angstrom": {"Si111–H232": 1.62}}, {"eV_higher": 1.07, "net_spin_moment_mu_B": 0, "new_bonds_angstrom": {"Si116–H232": 1.48}, "broken_bonds_angstrom": {"Si108–Si116": 3.96}}, {"eV_higher": 1.17, "net_spin_moment_mu_B": 0, "new_bonds_angstrom": {"O176–H232": 1.0}, "broken_bonds_angstrom": {"Si116–O176": 2.94}}]}}], "agreement_of_the_functionals": {"formation_energies_of_one_sign": "3 of 3"}, "run_times": ["r²SCAN relaxation in our DFT code, 39 runs (231 to 232 atoms): 51 to 1,228 s each on 16 vCPUs (AMD EPYC, AMD EPYC 9755, Intel Xeon).", "search of the defect's forms with the learned potential PET-MAD, 2 runs (232 atoms): 439 to 688 s each on 16 vCPUs (AMD EPYC).", "r²SCAN single point with a search for lower states in our DFT code, 4 runs (231 to 232 atoms): 131 to 236 s each on 16 vCPUs (AMD EPYC, Intel Xeon, Intel Xeon 6975P-C).", "r²SCAN rough single points on the proposed forms in our DFT code, 5 runs (232 atoms): 47 to 491 s each on 16 vCPUs (AMD EPYC, Intel Xeon).", "relaxations with a learned potential, and not DFT, 6 runs (232 atoms): 6 to 17 s each on one shared H100.", "HSE06 relaxation in our DFT code, 6 runs (231 to 232 atoms): 226 to 837 s each on 16 vCPUs (AMD EPYC, Intel Xeon).", "HSE06 single point with a search for lower states in our DFT code (231 atoms): 31 s on one H200.", "HSE06 single point with a search for lower states in our DFT code, 5 runs (232 atoms): 561 to 1,103 s each on 32 vCPUs (AMD EPYC, AMD EPYC 9755).", "HISS single point with a search for lower states in our DFT code, 3 runs (232 atoms): 753 to 981 s each on 32 vCPUs (AMD EPYC, AMD EPYC 9755).", "HISS single point with a search for lower states in our DFT code (231 atoms): 48 s on one H200.", "TASK single point with a search for lower states in our DFT code, 4 runs (231 to 232 atoms): 124 to 362 s each on 16 vCPUs (AMD EPYC, AMD EPYC 9755).", "HSE06 relaxation in our DFT code (462 atoms): 39 s on one H200.", "HSE06 relaxation in our DFT code, 3 runs (463 atoms): 36 to 92 s each on one H100."]}